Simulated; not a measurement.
{"formula": "Gd2GeO5", "space_group": "C2/c", "property": "electric field gradients and quadrupole couplings", "method": {"name": "r²SCAN", "program": "dft", "known_error": "In our tests on 74 crystals, none a known magnet or with a U, 83 quadrupole couplings lay typically 10% from the measured ones, but small ones can be far off, and in four salts with nearly degenerate d orbitals Fe's Mössbauer splittings were mostly 1.6 to 3 times too large."}, "notes": ["The gradients are for atoms at rest. Vzz is the tensor's principal value of largest size. A coupling is the size of eQVzz/h, for the isotope's tabulated quadrupole moment Q (Stone, IAEA, INDC(NDS)-0833, 2021). A site's number counts its element's sites in the structure's order.", "Spin–orbit coupling is left out, which can move the gradients at and beside Gd. In our tests it moved some heavy elements' by next to nothing, and Bi's in Bi₂Se₃ by over half.", "The gradient at Gd1 and Gd2 is less sure than the known error says: in our tests on three metals, Gd's was 0.4 to 1.6 times the measured one.", "The gradients are those of the magnetic state, whose order, uneven filling of the orbitals or slight distortion can give a site a gradient or an asymmetry that the structure's symmetry forbids. Where it makes a site's atoms differ, the largest is given. An NQR line leaves out the hyperfine field of that order, which would split it.", "The remaining notes are on the crystal's structure and ground state.", "The gap in r²SCAN is typically 20 to 30% too narrow, by our tests.", "r²SCAN can choose the wrong magnetic order, or give one to a crystal that really has none."], "caution": "Some of these results are doubtful; see the notes after them.", "values": {"sites": {"Gd1": {"Vzz_1e21_V_per_m2": 16.8, "asymmetry": 0.35, "isotope": "155Gd", "quadrupole_coupling_size_MHz": 515, "highest_NQR_line_MHz": 263}, "Gd2": {"Vzz_1e21_V_per_m2": 17.4, "asymmetry": 0.87, "isotope": "155Gd", "quadrupole_coupling_size_MHz": 533, "highest_NQR_line_MHz": 298}, "Ge": {"Vzz_1e21_V_per_m2": 3.9, "asymmetry": 0.98, "isotope": "73Ge", "quadrupole_coupling_size_MHz": 18.5, "highest_NQR_line_MHz": 2.83}, "O1": {"Vzz_1e21_V_per_m2": -0.89, "asymmetry": 0.95, "Vzz_axis": "at 16° to its shortest bond (to Gd)", "isotope": "17O", "quadrupole_coupling_size_MHz": 0.551, "highest_NQR_line_MHz": 0.147}, "O2": {"Vzz_1e21_V_per_m2": 7.9, "asymmetry": 0.25, "Vzz_axis": "towards a neighbouring Ge", "isotope": "17O", "quadrupole_coupling_size_MHz": 4.89, "highest_NQR_line_MHz": 1.45}, "O3": {"Vzz_1e21_V_per_m2": 7.01, "asymmetry": 0.21, "Vzz_axis": "towards a neighbouring Ge", "isotope": "17O", "quadrupole_coupling_size_MHz": 4.34, "highest_NQR_line_MHz": 1.29}, "O4": {"Vzz_1e21_V_per_m2": 9.11, "asymmetry": 0.21, "Vzz_axis": "towards a neighbouring Ge", "isotope": "17O", "quadrupole_coupling_size_MHz": 5.64, "highest_NQR_line_MHz": 1.68}, "O5": {"Vzz_1e21_V_per_m2": 7.7, "asymmetry": 0.05, "Vzz_axis": "towards a neighbouring Ge", "isotope": "17O", "quadrupole_coupling_size_MHz": 4.77, "highest_NQR_line_MHz": 1.43}}}, "structure": {"cell": {"a": 15.022, "b": 6.914, "c": 10.613, "beta": 121.88}, "sites": [["Gd", "8f", 0.0351, 0.2434, 0.4636], ["Gd", "8f", 0.1381, 0.1296, 0.8358], ["Ge", "8f", 0.1839, 0.4064, 0.3095], ["O", "8f", 0.0171, 0.0965, 0.8978], ["O", "8f", 0.0848, 0.4987, 0.6388], ["O", "8f", 0.1163, 0.2036, 0.3199], ["O", "8f", 0.198, 0.1513, 0.674], ["O", "8f", 0.203, 0.4299, 0.9473]], "relaxed_in": "r²SCAN", "starting_structure": "a calculated one from the Open Quantum Materials Database"}, "ground_state": {"method": "r²SCAN", "program": "dft", "energy_above_hull_meV_per_atom": 0, "magnetic_order": "antiferromagnetic"}, "notes_on_the_results": {"notes": ["By Löwdin's projections, O2's p orbital along the axis of Vzz holds 1.55 electrons, and the two across it 1.75 each on average; O4's p orbital along the axis of Vzz holds 1.53 electrons, and the two across it 1.76 each on average; O5's p orbital along the axis of Vzz holds 1.56 electrons, and the two across it 1.74 each on average. These counts move charge from anions to cations, so they compare only between sites with like neighbours, and to about 0.03 electron. In our tests such counts followed large changes of a gradient, but not always those of about 10%.", "Where the asymmetry is near 1, Vzz's sign and axis say little."]}, "run_times": {"this_property": ["r²SCAN single point with electric field gradients (32 atoms, 100 k-points, spin-polarised): 2.5 min on 16 vCPUs (AMD EPYC).", "r²SCAN single point (32 atoms, 100 k-points, spin-polarised): 4.0 min on 16 vCPUs (AMD EPYC).", "Together these used 1.7 vCPU-hours."]}}